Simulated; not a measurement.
{"formula": "AsTe", "space_group": "Fm-3m", "property": "surface energy and work function", "of": {"face": "(1 1 0)", "termination": "half a plane of AsTe, with AsTe at 2.08 Å beneath it as cut"}, "method": {"name": "r²SCAN+rVV10 on a slab", "program": "dft", "known_error": "In our r²SCAN tests, work functions were 0.2 eV too low on average and up to 0.7 (37 faces of 16 crystals), and five elements' mean surface energies within 21% of measurement; compounds' are untested."}, "notes": ["The surface stress is rough: in our test on one face of a metal, it went from 0.8 to 1.9 N/m with the mesh and the thickness.", "The cut leaves half of one plane on each side, and a face that ends in a whole plane can have very different values.", "The cut breaks 16.4 As–Te (2.94 Å) bonds per nm², for the two new faces together.", "The slab is bare and stoichiometric. A learned potential (PET-OMat) chose its cut and starting positions, from which r²SCAN+rVV10 relaxed it, with its middle held. A reconstruction may have been missed, and no other thickness was tried.", "The values leave out spin–orbit coupling.", "The remaining notes are on the crystal's structure and ground state.", "A real form can lie above another if it is made at high pressure or temperature. DFT can also misrank two forms, as r²SCAN puts rutile above anatase, and hcp Co above bcc."], "caution": "The crystal's structure or ground state is in some doubt; see the notes after the results.", "values": {"surface_energy_J_per_m2": 0.5, "work_function_eV": 4.45, "tensile_surface_stress_averaged_over_directions_N_per_m": 0.5, "outer_atoms_move_out_from_slab_middle_A": {"As": -0.29, "Te": -0.19}}, "structure": {"cell": {"a": 5.875}, "sites": [["As", "4a", 0, 0, 0], ["Te", "4b", 0.5, 0.5, 0.5]], "relaxed_in": "r²SCAN+rVV10", "starting_structure": "a calculated one from the Materials Project", "slab": {"atoms": 32, "thickness_A": 16.6, "surface_cell": {"a": 5.87, "b": 8.31, "gamma": 90.0}}}, "ground_state": {"method": "r²SCAN+rVV10", "program": "dft", "energy_above_hull_meV_per_atom": 125, "magnetic_order": "none"}, "notes_on_the_results": {"notes": ["Another cut of this face gives 0.45 J/m².", "The remaining notes are on the crystal's structure and ground state.", "Another structure of this formula, one built by analogy with a form of SbTe, in space group P-3m1, whose strongest bonds, judged by their lengths, form layers, lies 88 meV per atom below the crystal."]}, "run_times": {"this_property": ["The learned potential PET-OMat, screening and relaxations of candidate slabs, 3 runs (at most 112 atoms): from 24 s (1 face) to 38 s (7 faces) on 16 vCPUs, summing to 91 s.", "r²SCAN+rVV10 relaxation in a fixed cell, 5 runs (cell with vacuum): from 20 s (10 atoms, 81 k-points, 4 steps) to 3.3 min (32 atoms, 35 k-points, 6 steps) on 16 vCPUs (AMD EPYC), summing to 9.7 min.", "r²SCAN+rVV10 single point, 5 runs: from 12 s (2 atoms, 3,887 k-points) to 1.7 min (4 atoms, 2,240 k-points) on 4 vCPUs (AMD EPYC), summing to 3.8 min.", "r²SCAN+rVV10 single point, 4 runs (cell with vacuum): from 17 s (16 atoms, 130 k-points) to 1.8 min (20 atoms, 104 k-points) on 16 vCPUs, summing to 4.0 min.", "Together these used 4.3 vCPU-hours.", "These runs were for 5 cuts of its faces together."]}}